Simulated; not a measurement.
{"formula": "Ta2NbMo", "space_group": "Fm-3m", "property": "orbital make-up of the electronic states", "method": {"name": "r²SCAN, with Löwdin's projections of the states", "program": "our DFT code", "known_error": "In our tests on 61 crystals, our DFT code and VASP agreed within 0.05 eV on a centre and 1 point on a share nine times in ten, but another choice of orbitals often changes a share by 10 to 60% of itself, and typically moves a centre by 0.1 eV, or by 0.3 for an early metal's d and 0.7 for a metal's p."}, "notes": ["Our DFT code projects the states on free atoms' orbitals, made orthogonal by Löwdin's method, and our own script averages over energy, so counts and shares are approximate.", "A shell's centre is the mean energy of the middle 80% of its filled states, over all its element's atoms, and its marks are the means around their 10% and 90% points. Its count includes its share of the bonds, so a formally empty shell has one too.", "Energies are from the Fermi level, and states are counted down to −17 eV. A shell may have gaps between its marks, so its centre is a mean and needn't be a level. Weight in a distant band can pull a mark far out, and the centre too.", "Densities of states are of both spins, and are converged to about 5%, except beside narrow peaks and in dips. Those at the Fermi level are averaged over about 0.1 eV, so beside a steep edge they take in its tail.", "The rest of the states lies in shells that aren't named, such as most elements' outer s, or in no orbital, as between the atoms. Most metals' empty p shells aren't projected on, so their neighbours' counts and shares take in part of that weight.", "These states are calculated without spin–orbit coupling, which would split Ta 5d."], "caution": "The crystal's structure or ground state is in some doubt; see the notes after the results.", "structure": {"cell": {"a": 6.514}, "sites": [["Ta", "8c", 0.25, 0.25, 0.25], ["Nb", "4a", 0, 0, 0], ["Mo", "4b", 0.5, 0.5, 0.5]], "relaxed_in": "r²SCAN", "starting_structure": "a calculated one from the Alexandria database"}, "values": {"filled_shells": {"Ta 5d": {"electrons_per_atom": 3.9, "centre_eV": -1.82, "lower_mark_eV": -3.7, "upper_mark_eV": -0.4}, "Nb 4d": {"electrons_per_atom": 4.3, "centre_eV": -1.77, "lower_mark_eV": -3.8, "upper_mark_eV": -0.3}, "Mo 4d": {"electrons_per_atom": 5.3, "centre_eV": -1.91, "lower_mark_eV": -3.7, "upper_mark_eV": -0.5}}, "states_at_the_fermi_level_per_eV_per_atom": 1.06, "mean_states_per_eV_per_atom_in_ranges_from_the_fermi_level": {"−1.5 to 0 eV": 1.32, "−0.3 to 0 eV": 1.35, "0 to 0.3 eV": 0.92, "0 to 1.5 eV": 0.54}, "shares_at_the_fermi_level_percent": {"Ta 5d": 37, "Nb 4d": 29, "Mo 4d": 20, "the rest": 14}, "states_at_the_fermi_level_per_eV_per_atom_of_its_element": {"Ta 5d": 0.78, "Nb 4d": 1.23, "Mo 4d": 0.85}}, "ground_state": {"method": "r²SCAN", "program": "our DFT code", "energy_above_hull_meV_per_atom": 39, "magnetic_order": "none"}, "notes_on_the_results": {"notes": ["Within 1.5 eV of the Fermi level the density of states, per eV and atom and averaged over about 0.1 eV, is highest (1.68) at −0.55 eV. It stays above half of that from −2.08 to +0.23 eV, which reaches beyond those 1.5 eV. Within 1.5 eV of the Fermi level it is lowest (0.27) at the upper end of that range.", "The remaining notes are on the crystal's structure and ground state.", "Another structure of this formula, one from Alexandria in space group P4/mmm, lies 14 meV per atom below the crystal."]}, "run_times": {"this_property": ["Our DFT code, r²SCAN single point with density of states (4 atoms, 10×10×10 k-mesh, 18×18×18 k-mesh for the density of states): 20 s on 4 vCPUs (Intel Xeon)."]}}